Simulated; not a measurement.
{"formula": "CsSmTe2", "space_group": "R-3m", "property": "effective masses", "method": {"name": "r²SCAN+rVV10 without spin–orbit coupling or phonons, as the bare bands' conductivity masses, averaged over each edge's carriers at 300 K", "program": "Our DFT code and BoltzTraP2 26.3.1", "known_error": "We have no test with 4f electrons in the core, and in our tests against HSE06 with spin–orbit coupling, r²SCAN's mean masses were 8% off for the electrons of 12 semiconductors and 13% off for the holes of nine, which were mostly too light."}, "notes": ["A carrier's mass is the harmonic mean over directions.", "The distance to the next band is the least at one k-point, among the states within 0.1 eV of the edge.", "Spin–orbit coupling on its heavy atoms can change the masses markedly.", "Real 4f levels, which are left out, can lie within the gap, and then take the place of a band edge.", "Spin–orbit coupling splits a degenerate valence top, and can make the holes' density-of-states mass lighter.", "Coordinates of k are in the reciprocal axes of the conventional cell.", "The remaining notes are on the crystal's structure and ground state.", "Sm is calculated as trivalent, with its 4f electrons held in the core, so their moment and levels are left out. Its PAW file is pslibrary's, regenerated with an added f projector that was set by agreement with VASP.", "Sm's empty 4f level may really lie below the conduction band, and narrow the gap.", "The gap in r²SCAN+rVV10 is typically 20 to 30% too narrow, by our tests.", "With spin–orbit coupling a gap in r²SCAN+rVV10 is usually too narrow, so it needn't be nearer the real one than the gap without.", "The ground state's values with spin–orbit coupling are our DFT code's without it, plus the changes that VASP finds in r²SCAN, since our DFT code can't add it with our PAW files that hold 4f electrons in the core."], "caution": "The crystal's structure or ground state is in some doubt; see the notes after the results.", "values": {"electron_mass_mₑ": 0.46, "electron_masses_by_direction_mₑ": {"in the ab plane": 0.41, "along c": 0.62}, "electron_density_of_states_mass_mₑ": 1.2, "effective_density_of_conduction_states_at_300_K_per_cm3": 3.3e+19, "conduction_bottom_at": "zone-boundary point k = (0, 0.5, 1)", "distance_to_the_next_conduction_band_eV": 2.02, "hole_mass_mₑ": 0.54, "hole_masses_by_direction_mₑ": {"in the ab plane": 0.39, "along c": 2.5}, "hole_density_of_states_mass_mₑ": 1.1, "effective_density_of_valence_states_at_300_K_per_cm3": 2.9e+19, "valence_top_at": "Γ", "distance_to_the_next_valence_band_eV": 0.0}, "structure": {"cell": {"a": 4.57, "c": 26.618}, "sites": [["Cs", "3a", 0, 0, 0], ["Sm", "3b", 0, 0, 0.5], ["Te", "6c", 0, 0, 0.2316]], "relaxed_in": "r²SCAN+rVV10", "starting_structure": "a calculated one from the Alexandria database"}, "ground_state": {"method": "r²SCAN+rVV10", "program": "our DFT code", "energy_above_hull_meV_per_atom": 0, "magnetic_order_without_4f_moments": "none"}, "notes_on_the_results": {"notes": ["Two bands meet at the valence top, to within 5 meV.", "The remaining notes are on the crystal's structure and ground state.", "The ground state's band edges weren't searched for again with spin–orbit coupling, so its gap with that may be too wide."]}, "run_times": {"this_property": ["Our DFT code, r²SCAN+rVV10 single point with band energies, 2 runs (4 atoms, 50 k-points): 9 s (bands at 48 k-points) and 16 s (bands at 213 k-points) on 4 vCPUs (Intel Xeon).", "Our DFT code, r²SCAN+rVV10 single point with band energies, 4 runs (4 atoms, 50 k-points): from 4 s (bands at 252 k-points) to 10 s (bands at 320 k-points) on 16 vCPUs (Intel Xeon), summing to 33 s.", "BoltzTraP2, band interpolation and Boltzmann transport (4 atoms, 4 bands, 724 irreducible k-points): 29 s on 4 vCPUs (Intel Xeon).", "Together these used 12 vCPU-minutes."]}}